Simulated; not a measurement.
{"material": "amorphous Si₄₀As₂₄Se₃₆", "family": "infrared chalcogenide glasses", "design": {"base": "Se", "second": "Si", "second_percent": 40, "third": "As", "third_percent": 24, "fourth": null, "fourth_percent": 0}, "nominal_atomic_percent": {"As": 24.0, "Se": 36.0, "Si": 40.0}, "method": "One cell of this glass, which learned potentials quenched from the melt and DFT then relaxed. One cell's values scatter about the glass's. The melts were cooled under a load, which was chosen to bring six trial glasses near their measured densities. So fast a quench leaves more disorder than a real glass has, and the composition may really crystallise or unmix. VASP then calculated the cells in r²SCAN+rVV10 at one k-point, without spin. A cell counts as relaxed if no force is over 0.15 eV/Å. A learned potential proposes how the ions follow a strain or a field, and directions in which it slides are pinned. That can leave one cell's modulus a fifth too high. The moduli are Voigt's averages, an upper bound. Neighbours are counted within 0.4 Å of the sum of their covalent radii but not across four-membered rings, and their means are over the atoms. The mean bond length averages each kind of bond's median. The formation energy is from the elements' crystals and molecules, whose runs had their own cutoff and k-meshes, with no correction. The electrons' responses are plain r²SCAN's. The spectrum is of independent electrons on a finer mesh, with the empty bands raised by HSE06's shift. Tauc's line is fitted where α is 100,000 to 400,000 per cm. The index is at 1550 nm, from that spectrum alone. The index leaves out the defects' absorption, below the Tauc gap or under 0.25 eV in r²SCAN. A nearly gapless cell's index can be a fifth from the others'.", "check_against_measurements": {"summary": "Against measurements on chalcogenide films and glasses, this method's mean error, and its root-mean-square error in a change, were: density 3% low and 4% (32 cases, and 1 with no value); Young's modulus 14% low and 20% (32 cases); index 7% high and 11% (18 cases); dielectric constant κ 4% high and 24% (8 cases, and 2 with no value); Tauc gap 22% low and 29% (27 cases). Over amorphous materials of all sorts, they were 1% high and 2% for 50 bond lengths, and 1% high and 13% for 53 coordination numbers. Between like materials the Tauc gap did no better than predicting no change. There were too few cases to judge dielectric constant κ. No formation energy or thermal conductivity was compared.", "properties": {"density": {"bar": "met", "least_change_taken_as_resolved": "10%"}, "Young's modulus": {"bar": "missed, with an error in a change of 20%, against a bar of 13% and 44% for predicting no change", "least_change_taken_as_resolved": "22%"}, "refractive index": {"bar": "missed, with an error in a change of 11%, against a bar of 3.5% and 22% for predicting no change", "least_change_taken_as_resolved": "13%"}, "mean bond length": {"bar": "missed, with an error in a change of 2.7% among films, against a bar of 2% and 22% for predicting no change", "least_change_taken_as_resolved": "4%"}, "mean coordination number": {"bar": "missed, with an error in a change of 13% (15% among films), against a bar of 10% and 69% for predicting no change", "least_change_taken_as_resolved": "17%"}}, "failed": {"Tauc gap, between like materials": "an error in a change of 29%, against a bar of 9% and 24% for predicting no change"}}, "atoms_in_the_cell": {"As": 24, "Se": 36, "Si": 40}, "density_g_per_cm3": 3.543, "youngs_modulus_gpa": 28.77, "mean_coordination": 3.04, "mean_bond_length_angstrom": 2.358, "formation_energy_ev_per_atom": -0.142, "bulk_modulus_gpa": 18.772, "shear_modulus_gpa": 11.558, "failures": [], "structure_from_the_learned_potential": {"cubic_cell_side_angstrom": 13.899, "positions_angstrom": {"As": [[11.172, 5.636, 12.86], [9.092, 9.147, 5.816], [12.775, 3.58, 1.981], [3.156, 11.964, 8.307], [3.643, 10.775, 13.394], [2.916, 12.039, 3.237], [0.256, 13.383, 1.027], [12.907, 10.367, 4.516], [6.476, 7.516, 9.344], [3.173, 1.258, 0.492], [4.648, 8.518, 12.863], [13.128, 6.701, 0.047], [7.725, 10.452, 7.454], [3.287, 5.129, 12.915], [4.545, 3.097, 12.675], [9.331, 3.644, 8.7], [0.839, 1.689, 13.711], [11.517, 11.753, 7.655], [2.218, 5.142, 1.311], [7.986, 4.983, 7.067], [9.19, 11.594, 0.666], [1.761, 1.92, 11.408], [7.969, 8.026, 0.427], [1.49, 12.42, 6.522]], "Se": [[0.523, 6.923, 3.692], [6.229, 13.622, 13.057], [11.188, 8.85, 2.243], [1.929, 11.781, 12.017], [4.427, 4.203, 8.591], [12.428, 13.806, 2.643], [5.086, 3.853, 2.713], [12.018, 13.844, 6.528], [3.873, 8.551, 2.323], [8.922, 2.628, 3.238], [10.254, 1.885, 13.599], [0.621, 2.269, 7.909], [5.716, 0.483, 2.956], [2.897, 8.443, 9.392], [8.729, 6.147, 3.313], [0.281, 5.452, 10.349], [5.99, 0.654, 9.098], [2.649, 9.163, 5.687], [5.836, 7.441, 5.503], [1.776, 2.011, 3.717], [10.817, 5.516, 9.01], [8.973, 12.164, 10.912], [4.036, 1.138, 6.247], [11.321, 6.798, 5.567], [12.304, 12.431, 12.802], [7.52, 4.664, 0.111], [11.806, 2.456, 10.812], [13.555, 13.325, 9.819], [0.441, 9.776, 1.048], [5.613, 10.976, 10.138], [13.791, 8.571, 7.457], [7.677, 3.975, 10.503], [10.424, 8.923, 9.448], [6.969, 3.037, 6.148], [13.343, 9.151, 11.387], [8.305, 13.628, 5.633]], "Si": [[10.248, 13.11, 2.199], [6.023, 10.92, 4.25], [5.906, 3.188, 0.67], [9.086, 9.57, 1.825], [10.869, 3.881, 0.631], [12.767, 5.936, 2.328], [4.805, 8.844, 10.536], [9.454, 12.185, 4.228], [0.033, 10.776, 12.868], [8.19, 10.234, 3.871], [5.191, 12.225, 2.548], [13.137, 8.124, 5.268], [13.567, 10.794, 6.757], [6.628, 12.137, 6.166], [0.239, 4.483, 0.217], [7.578, 10.38, 11.22], [2.582, 10.366, 1.596], [10.886, 6.84, 3.335], [4.578, 9.1, 4.477], [8.973, 4.421, 1.843], [4.978, 13.292, 7.427], [2.048, 0.173, 2.351], [3.029, 3.056, 2.06], [5.978, 8.862, 7.322], [5.755, 11.725, 0.305], [5.388, 2.32, 7.636], [9.058, 1.108, 1.524], [13.819, 1.677, 10.012], [10.801, 10.832, 5.571], [6.779, 1.014, 0.993], [10.364, 11.261, 12.511], [9.558, 7.574, 12.516], [3.741, 9.715, 7.623], [6.701, 9.765, 13.293], [6.501, 5.104, 8.929], [0.089, 0.049, 7.658], [11.06, 9.185, 11.657], [8.484, 8.311, 10.509], [12.058, 4.721, 10.721], [1.274, 4.161, 12.007]]}}, "structure_relaxed_by_dft": {"cubic_cell_side_angstrom": 13.928, "positions_angstrom": {"As": [[11.187, 5.658, 12.961], [9.096, 9.2, 5.786], [12.813, 3.598, 2.017], [3.196, 11.882, 8.418], [3.474, 10.516, 13.299], [2.837, 12.121, 3.279], [0.137, 13.497, 1.187], [12.952, 10.427, 4.565], [6.625, 7.475, 9.183], [3.134, 1.25, 0.504], [5.623, 7.798, 12.616], [13.203, 6.652, 0.054], [7.749, 10.493, 7.446], [3.315, 5.322, 12.872], [4.552, 3.259, 12.53], [9.295, 3.527, 8.796], [0.829, 1.742, 13.664], [11.525, 11.751, 7.726], [2.232, 5.185, 1.252], [8.024, 4.823, 7.051], [9.241, 11.659, 0.685], [1.813, 2.076, 11.343], [8.113, 8.064, 0.59], [1.518, 12.381, 6.635]], "Se": [[0.508, 6.939, 3.697], [6.033, 13.506, 13.034], [11.281, 8.884, 2.336], [1.922, 12.153, 12.39], [4.406, 4.224, 8.472], [12.356, 13.908, 2.793], [5.143, 3.867, 2.582], [12.077, 13.797, 6.522], [3.843, 8.645, 2.301], [8.781, 2.586, 3.185], [10.276, 1.922, 13.641], [0.558, 2.29, 7.868], [5.718, 0.483, 2.843], [3.037, 8.363, 9.457], [8.771, 6.111, 3.372], [0.17, 5.58, 10.352], [5.983, 0.658, 9.059], [2.7, 9.158, 5.736], [5.913, 7.505, 5.382], [1.827, 2.166, 3.721], [10.651, 5.509, 9.105], [9.039, 12.194, 10.973], [3.975, 1.027, 6.243], [11.343, 6.824, 5.622], [12.315, 12.609, 12.889], [7.559, 4.726, 0.083], [11.842, 2.515, 10.868], [13.554, 13.437, 9.878], [0.364, 9.9, 1.105], [5.674, 10.865, 10.264], [13.859, 8.564, 7.476], [7.547, 3.871, 10.499], [10.448, 8.879, 9.564], [6.881, 2.999, 6.038], [13.435, 9.364, 11.448], [8.275, 13.661, 5.665]], "Si": [[10.223, 13.201, 2.215], [6.002, 10.987, 4.195], [5.904, 3.212, 0.493], [9.209, 9.66, 1.869], [10.888, 3.894, 0.704], [12.788, 5.956, 2.338], [5.03, 8.643, 10.576], [9.446, 12.256, 4.248], [0.051, 10.976, 13.002], [8.191, 10.305, 3.859], [5.091, 12.258, 2.5], [13.159, 8.16, 5.293], [13.586, 10.799, 6.83], [6.601, 12.144, 6.155], [0.295, 4.371, 0.184], [7.655, 10.388, 11.381], [2.555, 10.49, 1.56], [10.915, 6.847, 3.384], [4.571, 9.153, 4.433], [8.954, 4.413, 1.847], [4.947, 13.247, 7.461], [2.016, 0.266, 2.391], [3.058, 3.108, 1.999], [6.062, 8.841, 7.269], [5.465, 11.583, 0.253], [5.344, 2.291, 7.572], [8.977, 1.097, 1.445], [13.863, 1.769, 10.018], [10.829, 10.892, 5.585], [6.711, 0.974, 0.821], [10.443, 11.35, 12.585], [9.66, 7.643, 12.668], [3.819, 9.652, 7.69], [6.749, 9.7, 13.398], [6.501, 5.048, 8.865], [0.095, 0.042, 7.706], [11.157, 9.253, 11.724], [8.462, 8.275, 10.676], [12.018, 4.781, 10.773], [1.301, 4.3, 11.962]]}}, "run_times": ["melt and quench on a learned NEP in LAMMPS, and an anneal on PET-MAD-S 1.6, 6 runs (100 atoms): 1,174 to 1,411 s each on 4 vCPUs (AMD EPYC).", "r²SCAN+rVV10 relaxation in VASP, 6 runs (100 atoms): 239 to 1,836 s each on 16 vCPUs (AMD EPYC, Intel Xeon).", "r²SCAN response to a field in VASP, 4 runs (100 atoms): 1,547 to 1,639 s each on 16 vCPUs (AMD EPYC).", "r²SCAN+rVV10 force constants in VASP, 4 runs (100 atoms): 443 to 770 s each on 16 vCPUs (AMD EPYC, Intel Xeon).", "r²SCAN+rVV10 elastic constants in VASP, 6 runs (100 atoms): 708 to 1,262 s each on 16 vCPUs (AMD EPYC, Intel Xeon).", "HSE06 levels in VASP, 4 runs (100 atoms): 86 to 174 s each on 16 vCPUs (AMD EPYC, Intel Xeon).", "r²SCAN optical spectrum in VASP, 4 runs (100 atoms): 341 to 521 s each on 16 vCPUs (AMD EPYC, Intel Xeon)."]}